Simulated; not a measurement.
{"what": "The passage of one Pb atom through monolayer 1H-MoSe₂ with O in place of one Se of the upper face.", "series": ["Metals through monolayer 1H-MoSe₂ with O in place of one Se of the upper face (the metal changes)", "Pb through openings in monolayer 1H-MoSe₂ (the opening changes)", "Pb through sheets with O in place of one chalcogen of the upper face (the sheet changes)"], "method": "Plane-wave PAW DFT in our DFT code, with a smooth cutoff about 540 eV, Gaussian smearing of 0.01 eV, a dipole correction and a search for lower electronic states at each minimum and top. Structures, and every value that names no other method, are from r²SCAN+rVV10 on Γ alone, at its own lattice constant. The values of HSE06+rVV10, rev-vdW-DF2, RPBE are single points at those structures, and not their own minima or saddles. HSE06's rVV10 has our DFT code's own fitted damping. RPBE has no dispersion. Each value under energies includes the change that r²SCAN+rVV10 gave on a Γ-centred 3×3 k-mesh. The periodic cell is neutral, with one guest, and the sheet free-standing, with no substrate, metal film or field. Energies are static, with no zero-point or thermal terms, and with collinear spin and no spin–orbit coupling.", "search": "The learned potential PET-MAD-S 1.6 proposed the structures: it dropped the atom on up to ten spots of each face (or of one, where they're alike) and put it at 16 random places in the sheet, all within 2.5 Å of the defect's middle, and relaxed 14 ways through, of which 2 had their minima relaxed in DFT. The minima and tops given here were then relaxed in r²SCAN+rVV10, with every atom free and the cell fixed, the tops by a climbing elastic band. The atom was also dropped into the widest channel in r²SCAN+rVV10 itself. The path is the lowest over all those hops, which may be joined through copies by symmetry. Hops that looked far lower than the highest weren't climbed. No path was tried on which the atom stays behind in place of one of the sheet's, so a lower route may exist.", "lab_check": "The barriers are unchecked, as we found no measured one for a metal's passage through a known opening. Against related measurements, mostly on supported sheets or bulk crystals, r²SCAN+rVV10 missed two of our marks. Taking a top under the free atom's energy plus 0.3 eV as passable, it gave 4 of 5 reported outcomes (3 of them inferred with DFT's help), but not the only one that was blocked, Au at bilayer silica. For K on graphene it gave a binding 46% (0.46 eV) stronger, and a height just over 7% lower, than those on graphite, against marks of 25% and 7%. It met our marks on 6 bond lengths in graphene's holes (1.2% off on average; 4 are EXAFS fits of N-doped carbon powders) and on adatoms' sites and magnetism (5 of 6 right, but not Co's site).", "known_errors": "The search can miss a lower path or minimum. A second one, with other random starts and twice the effort, moved 5 of 58 random cases' barriers by over 0.1 eV: one down by 0.4 eV (53%), and four up by 8 to 14%. Another learned potential led DFT to a barrier over 0.1 eV lower in 2 of 27 (by 4 to 5%), and to such a deeper minimum in 1 of 28 (by 7% of its binding). Cells about twice as large moved 10 barriers by 0.05 eV on average (1.5% of their mean, but 45% of the smallest), and their binding energies by up to 7%, though the cases that depend most on the k-mesh weren't among them. In 4 cases VASP, on the same structures, differed by up to 0.02 eV in the barrier (at most 8%) and up to 0.13 eV in the binding energy (29% of that one).", "definitions": "A minimum counts if the guest has pulled none of the sheet's atoms from its place and lies within 3.3 Å of the defect's axis, or else only where no other was found. A landing is the lowest such one that an atom dropped from that side relaxed into, which can lie within the sheet, or at which the proposed paths stopped at over 2.2 Å from the middle on that side, if the way from there has the same top. A barrier is the path's top over that landing, so it leaves out the energy to get away again afterwards. The binding energy is the free atom's and the empty sheet's, less that of the deepest minimum that counts, which needn't lie on the path. A height is over the sheet's middle plane, as that lies about the atom. The solid metal is fcc Pb.", "empty_sheet": {"cell": "Mo27Se53O1", "unstrained_lattice_constant_A": 3.304, "faces_are_alike": false, "widest_straight_channel_radius_to_the_nuclei_A": 1.83, "cell_moment_muB": {"r²SCAN+rVV10": 0.0, "HSE06+rVV10": 0.0, "rev-vdW-DF2": 0.0, "RPBE": 0.0}, "highest_filled_and_lowest_empty_level_from_the_upper_vacuum_eV": {"r²SCAN+rVV10": [-5.63, -4.09], "HSE06+rVV10": [-5.86, -3.95]}, "about": "This is the lowest form that was found from starts near the plain cut. One whose atoms have hopped to other sites could be lower.", "largest_move_as_the_opening_relaxed_A": 0.25}, "free_atom_moment_muB": {"r²SCAN+rVV10": 2.0, "HSE06+rVV10": 2.0, "rev-vdW-DF2": 2.0, "RPBE": 2.0}, "outcome": "In r²SCAN+rVV10 the cell's moment is 2 μB at the upper landing and 0 at the top, so the barrier assumes that the spin changes freely on the way.", "energies": {"barrier_from_above_eV": {"r²SCAN+rVV10": 5.27, "HSE06+rVV10": 4.67, "rev-vdW-DF2": 5.12, "RPBE": 5.25}, "barrier_from_below_eV": {"r²SCAN+rVV10": 4.91, "HSE06+rVV10": 4.31, "rev-vdW-DF2": 4.74, "RPBE": 5.17}, "binding_energy_eV": {"r²SCAN+rVV10": 1.36, "HSE06+rVV10": 1.37, "rev-vdW-DF2": 1.39, "RPBE": 0.6}, "top_over_the_free_atom_eV": {"r²SCAN+rVV10": 3.91, "HSE06+rVV10": 3.3, "rev-vdW-DF2": 3.72, "RPBE": 4.64}, "deepest_minimum_over_the_solid_metal_eV": {"r²SCAN+rVV10": 1.74}, "top_over_the_solid_metal_eV": {"r²SCAN+rVV10": 7.01}, "deepest_minimum_over_an_adatom_on_the_perfect_sheet_eV": {"r²SCAN+rVV10": -0.31, "HSE06+rVV10": -0.3, "rev-vdW-DF2": -0.32, "RPBE": -0.06}, "top_over_an_adatom_on_the_perfect_sheet_eV": {"r²SCAN+rVV10": 4.96, "HSE06+rVV10": 4.37, "rev-vdW-DF2": 4.8, "RPBE": 5.19}}, "agreement": {"barrier_from_above": "The 4 functionals span 0.60 eV (11% of r²SCAN+rVV10's value), and agree on the sign.", "binding_energy": "The 4 functionals span 0.79 eV (58% of r²SCAN+rVV10's value), and agree on the sign.", "top_over_the_free_atom": "The 4 functionals span 1.34 eV (34% of r²SCAN+rVV10's value), and agree on the sign."}, "rates": {"about": "log₁₀ of the passages a second of an atom at the upper landing, by Arrhenius's law with an assumed, and not calculated, attempt frequency of 10¹³ per second. It leaves out getting away on the far side, and the atom's leaving by easier ways.", "at_100_C": {"r²SCAN+rVV10": -58.2, "HSE06+rVV10": -50.1, "rev-vdW-DF2": -56.2, "RPBE": -57.9, "spread_in_decades": 8.1}, "at_400_C": {"r²SCAN+rVV10": -26.5, "HSE06+rVV10": -22.0, "rev-vdW-DF2": -25.3, "RPBE": -26.3, "spread_in_decades": 4.5}}, "landing_from_above": {"height_A": 3.44, "nearest_neighbours_A": {"O": [2.34]}, "guest_hirshfeld_moment_muB": 1.03, "guest_bader_charge_e": 0.54, "largest_move_of_a_sheet_atom_A": 0.04, "cell_moment_muB": {"r²SCAN+rVV10": 2.0, "HSE06+rVV10": 2.0, "rev-vdW-DF2": 2.0, "RPBE": 2.0}, "highest_filled_and_lowest_empty_level_from_the_upper_vacuum_eV": {"r²SCAN+rVV10": [-4.2, -3.92], "HSE06+rVV10": [-4.28, -3.82]}}, "landing_from_below": {"height_A": -4.46, "nearest_neighbours_A": {"Se": [2.73]}, "guest_hirshfeld_moment_muB": 1.4, "guest_bader_charge_e": 0.26, "largest_move_of_a_sheet_atom_A": 0.03, "cell_moment_muB": {"r²SCAN+rVV10": 2.0, "HSE06+rVV10": 2.0, "rev-vdW-DF2": 2.0, "RPBE": 2.0}, "highest_filled_and_lowest_empty_level_from_the_upper_vacuum_eV": {"r²SCAN+rVV10": [-4.73, -4.1], "HSE06+rVV10": [-4.87, -3.97]}}, "top_of_the_path": {"height_A": -1.67, "nearest_neighbours_A": {"Se": [2.52, 2.83, 2.83], "Mo": [2.72]}, "guest_hirshfeld_moment_muB": 0.17, "guest_bader_charge_e": 0.66, "sheet_bonds_opened": ["Mo–O from 2.06 to 3.73 Å", "Mo–Se from 2.54 to 5.08 Å"], "sheet_bonds_made": ["Mo–Se from 4.30 to 2.79 Å", "Mo–Se from 4.24 to 2.61 Å"], "largest_move_of_a_sheet_atom_A": 1.64, "cell_moment_muB": {"r²SCAN+rVV10": 0.0, "HSE06+rVV10": 0.0, "rev-vdW-DF2": 0.0, "RPBE": 0.0}, "highest_filled_and_lowest_empty_level_from_the_upper_vacuum_eV": {"r²SCAN+rVV10": [-5.05, -4.7], "HSE06+rVV10": [-5.22, -4.54]}, "energy_of_bending_the_sheet_alone_eV": 6.47}, "path": {"about": "From above to below, in r²SCAN+rVV10, without the finer mesh. Energies count from the landing from above, and the images' include the smearing's entropy.", "steps": [{"minimum_eV": 0.0, "height_A": 3.44, "nearest_neighbours_A": {"O": [2.34]}}, {"hop": "climbed", "top_eV": 5.24, "images_height_A": [3.44, 2.71, 2.25, 0.58, -0.4, -1.67, -3.15, -3.76, -4.38], "images_eV": [0.0, 0.56, 3.32, 4.56, 4.57, 5.24, 3.3, 0.72, 0.3], "images_cell_moment_muB": [2.0, 0.0, 0.0, 0.0, 0.0, 0.0, 0.0, 2.0, 2.0]}, {"minimum_eV": 0.3, "height_A": -4.38, "nearest_neighbours_A": {"Se": [2.75]}}, {"hop": "not climbed, as it looked far lower than the highest"}, {"minimum_eV": 0.34, "height_A": -4.46, "nearest_neighbours_A": {"Se": [2.73]}}], "crosses_this_far_from_the_axis_A": 1.1, "higher_paths_tops_eV": [5.5]}, "structures": {"about": "Cartesian positions in Å, from r²SCAN+rVV10, of the guest and of 24 of the sheet's atoms about its way.", "cell": [[14.866, 8.583, 0.0], [-14.866, 8.583, 0.0], [0.0, 0.0, 17.0]], "empty": ["Mo 3.28 -1.89 -0.03", "Mo 1.55 0.89 -0.09", "Se 3.20 0.01 1.62", "Se 3.30 0.01 -1.68", "Se -4.94 2.85 1.67", "Se -4.96 2.86 -1.65", "Mo -1.55 0.89 -0.10", "O 0.00 0.00 0.93", "Se 0.00 0.00 -1.90", "Mo -3.29 3.79 0.00", "Se -1.61 2.77 1.62", "Se -1.66 2.85 -1.68", "Mo 0.00 3.79 -0.03", "Se 1.61 2.77 1.62", "Se 1.66 2.85 -1.68", "Mo -3.28 -1.90 -0.03", "Se -1.59 -2.78 1.62", "Se -1.64 -2.86 -1.68", "Mo 0.00 -1.78 -0.10", "Se 1.59 -2.78 1.62", "Se 1.64 -2.86 -1.68", "Mo -4.93 0.96 0.00", "Se -3.20 0.01 1.62", "Se -3.30 0.01 -1.68"], "landing_from_above": ["Pb -0.01 0.01 3.30", "Mo 3.27 -1.89 -0.02", "Mo 1.58 0.91 -0.10", "Se 3.20 0.01 1.64", "Se 3.30 0.01 -1.69", "Se -4.94 2.85 1.67", "Se -4.96 2.87 -1.65", "Mo -1.58 0.91 -0.11", "O 0.00 0.00 0.96", "Se 0.00 0.00 -1.88", "Mo -3.29 3.79 0.00", "Se -1.61 2.76 1.63", "Se -1.66 2.86 -1.70", "Mo 0.00 3.78 -0.02", "Se 1.60 2.76 1.64", "Se 1.66 2.86 -1.69", "Mo -3.27 -1.89 -0.02", "Se -1.59 -2.77 1.64", "Se -1.64 -2.87 -1.69", "Mo 0.00 -1.82 -0.10", "Se 1.59 -2.77 1.64", "Se 1.64 -2.87 -1.69", "Mo -4.93 0.95 0.00", "Se -3.20 0.01 1.63", "Se -3.30 0.01 -1.70"], "landing_from_below": ["Pb -0.05 0.07 -4.62", "Mo 3.28 -1.89 -0.02", "Mo 1.57 0.91 -0.08", "Se 3.21 0.01 1.63", "Se 3.30 0.02 -1.68", "Se -4.94 2.85 1.67", "Se -4.96 2.87 -1.65", "Mo -1.57 0.90 -0.08", "O 0.00 0.00 0.90", "Se 0.00 0.00 -1.89", "Mo -3.30 3.79 0.01", "Se -1.61 2.78 1.63", "Se -1.66 2.85 -1.68", "Mo 0.00 3.78 -0.02", "Se 1.61 2.78 1.63", "Se 1.66 2.85 -1.69", "Mo -3.28 -1.89 -0.02", "Se -1.60 -2.79 1.63", "Se -1.63 -2.86 -1.69", "Mo 0.00 -1.81 -0.08", "Se 1.60 -2.79 1.63", "Se 1.63 -2.87 -1.68", "Mo -4.93 0.96 0.01", "Se -3.21 0.01 1.63", "Se -3.30 0.02 -1.68"], "top_of_the_path": ["Pb -1.17 0.68 -2.00", "Mo 3.42 -1.97 -0.07", "Mo 1.78 0.76 -0.34", "Se 3.24 -0.04 1.55", "Se 3.66 -0.08 -1.76", "Se -4.80 2.77 1.58", "Se -4.89 2.83 -1.59", "Mo -2.96 1.71 -0.24", "O 0.22 -0.13 0.36", "Se 0.96 -0.56 -2.54", "Mo -3.28 4.23 0.01", "Se -1.61 2.92 1.48", "Se -1.76 3.45 -1.88", "Mo 0.03 3.92 -0.14", "Se 1.54 2.62 1.44", "Se 1.69 2.84 -1.80", "Mo -3.38 -1.99 -0.14", "Se -1.50 -2.65 1.44", "Se -1.62 -2.89 -1.80", "Mo 0.23 -1.92 -0.34", "Se 1.65 -2.79 1.55", "Se 1.90 -3.13 -1.76", "Mo -5.31 0.73 0.01", "Se -3.33 -0.06 1.48", "Se -3.86 -0.20 -1.88"]}, "run_times": ["relaxation with r²SCAN+rVV10 in our DFT code (3 atoms): 7 s on 8 vCPUs (AMD EPYC).", "starting structures, relaxed by the learned potential PET-MAD-S 1.6 (81 atoms): 52 s on 4 vCPUs (AMD EPYC).", "r²SCAN+rVV10 relaxations in our DFT code, with searches for lower electronic states, 13 runs (81 to 82 atoms): 172 to 1,313 s each on 16 vCPUs (AMD EPYC, AMD EPYC 9755, Intel Xeon).", "a search for resting places and paths, by the learned potential PET-MAD-S 1.6 (82 atoms): 1,119 s on 8 vCPUs (AMD EPYC).", "r²SCAN+rVV10 climbing elastic band in our DFT code, with a search for lower electronic states at its top, 3 runs (82 atoms): 2,671 to 5,381 s each on 16 vCPUs (AMD EPYC, Intel Xeon).", "single points in our DFT code, with searches for lower electronic states, by r²SCAN+rVV10, rev-vdW-DF2, RPBE, 5 runs (1 to 82 atoms): 237 to 3,139 s each on 16 vCPUs (AMD EPYC, AMD EPYC 9755, Intel Xeon, Intel Xeon 6975P-C).", "HSE06+rVV10 single point in our DFT code, started from r²SCAN+rVV10's, with searches for lower electronic states, 4 runs (1 to 82 atoms): 38 to 85 s each on one H100.", "single points in our DFT code, with searches for lower electronic states, by r²SCAN+rVV10 (81 atoms): 604 s on 16 vCPUs (AMD EPYC 9755).", "HSE06+rVV10 single point in our DFT code, started from r²SCAN+rVV10's, with searches for lower electronic states (81 atoms): 54 s on one H200.", "r²SCAN+rVV10 relaxation of the solid metal in our DFT code (1 atoms): 9 s on 8 vCPUs (AMD EPYC)."]}